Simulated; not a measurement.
{"formula": "Ca4PrO(BO3)3", "space_group": "Cm", "property": "the electronic and static permittivities, Born charges and optical vibrations at Γ", "method": {"name": "the dielectric response, starting from the crystal as relaxed in r²SCAN0", "program": "our DFT code", "run_in": "r²SCAN0", "as_run": ["Our DFT code calculated the response to a field and the vibrations at Γ by perturbation theory in r²SCAN0, for the relaxed crystal. The force constants come from a coarser k-mesh than usual, and are corrected by the change that r²SCAN shows between the two."], "by_quantity": ["birefringence: r²SCAN0, of the electrons alone, at long wavelengths; in size", "refractive index: r²SCAN0, of the electrons alone, at long wavelengths"], "in_general": "Perturbation theory gives the electronic permittivity and, except in most magnets, the Born charges. Where it can't take the ground state's functional, another stands in. Harmonic vibrations give the ions' part. Against measurements, r²SCAN's electronic permittivity was typically 5% off (HSE06's 2%), at worst 31% high or 66% low, and the top frequency 3%. Across 120 crystals, r²SCAN's static permittivity was typically 4% off below 20, and 21% above. Our DFT code gives the electrons' response and force constants. A repeat uses VASP. Our own scripts take slopes where runs give only forces or Berry phases, impose symmetry and sum rules, find the modes, and apply Gonze and Lee's formulas.", "caveats": ["Our PAW files hold the 4f electrons of Pr in the core, as those of a trivalent ion, so its 4f moments and levels are left out unless a method treats that shell by name."]}, "notes": ["Our DFT code calculated the response to a field and the vibrations at Γ by perturbation theory in r²SCAN0, for the relaxed crystal. The force constants come from a coarser k-mesh than usual, and are corrected by the change that r²SCAN shows between the two."], "caution": "Some of these results are doubtful; see the notes after them.", "structure": {"cell": {"a": 8.111, "b": 15.949, "c": 3.605, "beta": 101.44}, "sites": [["Ca", "4b", 0, 0.1138, 0], ["Ca", "4b", 0.1276, 0.3183, 0.3359], ["Pr", "2a", 0.3554, 0, 0.6674], ["B", "2a", 0.7398, 0, 0.3752], ["B", "4b", 0.3122, 0.1953, 0.7569], ["O", "2a", 0.1751, 0, 0.085], ["O", "2a", 0.5674, 0, 0.2776], ["O", "4b", 0.159, 0.8307, 0.5586], ["O", "4b", 0.3247, 0.4253, 0.4237], ["O", "4b", 0.3237, 0.2699, 0.9459], ["O", "4b", 0.4532, 0.1468, 0.7606]], "relaxed_in": "r²SCAN0", "starting_structure": "a measured one from the Crystallography Open Database"}, "values": {"electronic_permittivity": 2.82, "static_permittivity": null, "refractive_index": 1.68, "birefringence": 0.028, "lowest_optical_vibration_at_Γ_in_cm⁻¹": -21, "highest_vibration_at_Γ_without_the_longitudinal_shift_in_cm⁻¹": 1389, "highest_vibration_at_Γ_with_the_longitudinal_shift_in_cm⁻¹": 1402}, "notes_on_the_results": {"notes": ["Electronic permittivity ε∞, with the ions held: 2.84 along b, and from 2.77 to 2.86 in the plane of a and c, with a mean of 2.82. Well below the gap and above the vibrations, the mean gives a refractive index of 1.680, and the birefringence is 0.028.", "Born charges in e, as means over directions, with their range over an element's sites: Ca +2.35 to +2.39, Pr +3.79, B +1.95 to +2.12, O −2.37 to −1.84.", "The static permittivity is too unsure to count as a result. A polar vibration, at 21i cm⁻¹, is too near zero to tell whether the crystal would distort, since for such a vibration a real frequency under 26 cm⁻¹ can't be told from an imaginary one. From the electrons and the real vibrations alone, the static permittivity would be 12.7 along b, and from 7.96 to 9.55 in the plane of a and c, with a mean of 10.1.", "Optical vibrations at Γ, without the longitudinal shift, run from 21i to 1389 cm⁻¹, and number 51. The lowest one's kinetic energy is 52% O, 24% Ca and 23% Pr, and the highest one's 71% B and 29% O. With the field that a long polar wave brings, the highest frequency in any direction is 1402 cm⁻¹.", "By site, the lowest vibration's kinetic energy is 23% Pr, 20% O3, 16% Ca2 and 15% O5."], "on_the_method": {"caveats": ["The static permittivity is too unsure to count as a result. A polar vibration, at 21i cm⁻¹, is too near zero to tell whether the crystal would distort, since for such a vibration a real frequency under 26 cm⁻¹ can't be told from an imaginary one."]}}, "run_times": {"this_calculation": ["Our DFT code, r²SCAN0 DFPT Γ-point phonons with their ground state (18 atoms, 20 k-points): 36 min on 16 vCPUs (AMD EPYC).", "Our DFT code, r²SCAN DFPT Γ-point phonons with their ground state, 2 runs (18 atoms): 2.9 min (20 k-points) and 5.0 min (48 k-points) on 16 vCPUs (AMD EPYC).", "Our DFT code, r²SCAN0 single point (18 atoms, 10 k-points): 24 s on 16 vCPUs (AMD EPYC).", "Our DFT code, r²SCAN0 DFPT permittivity and Born charges with their ground state (18 atoms, 10 k-points): 2.7 min on 16 vCPUs (AMD EPYC).", "Together these used 12 vCPU-hours."]}}